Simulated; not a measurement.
{"formula": "Tl2InPuS4", "space_group": "P2/m", "property": "magnetic ground state among collinear orders", "method": {"name": "r²SCAN+rVV10", "program": "dft", "known_error": "On compounds of Ce, Yb and the actinides in our tests, it told rightly whether a magnet has a net moment or is an antiferromagnet in 29 of 41, and gave moments to 30 of 43 that have no magnetic order."}, "notes": ["The moments are spins alone, and a site's is that within a sphere whose radius is about 0.4 of its atom's shortest bond.", "A label such as S2 counts that element's sites, in the structure's order.", "The values with spin–orbit coupling rest on a further run, with no atom moved and the spins started along c. All the others leave it out. A small change in an actinide's spin doesn't show that the coupling matters little.", "A partly filled 5f shell has several states in r²SCAN, and a calculation can end in one that is up to 0.1 eV per atom above the lowest, with another gap and another ranking of the magnetic orders.", "The moments on plutonium are the spins alone, without the orbital moment, which opposes the spin and is usually as large or larger. The real moments on plutonium, and their order, may be quite different, or they may vanish. With five 5f electrons plutonium's real moment is about 1 μB at most, and with six it is zero, so a larger spin here doesn't mean a larger real moment.", "r²SCAN puts the filled 5f levels of plutonium too high and the empty ones too low, which can close a gap.", "r²SCAN+rVV10 can give a metal moments that are too large, or that the real one lacks, and can choose the wrong order."], "caution": "Some of these results are doubtful; see the notes after them.", "values": {"magnetic_order": "antiferromagnetic", "kind_of_order_is_decided_in_this_method": false, "net_moment_μB_per_formula_unit": 0.0, "site_moments_μB": {"Pu": [4.7, -4.7], "S2": [0.04, -0.04]}, "with_spin_orbit": {"sizes_of_spin_moments_μB": {"Pu": 4.48}}, "without_it_on_the_same_k_points": {"sizes_of_spin_moments_μB": {"Pu": 4.69}}, "list_of_orders": [{"order": "the ground state's order (spins opposed in none of the Pu–Pu pairs at 3.98 Å, none at 6.88 Å and all at 7.80 Å)", "energy_meV_per_magnetic_atom": -1.4}, {"order": "parallel spins", "energy_meV_per_magnetic_atom": 0}, {"order": "spins opposed in all of the Pu–Pu pairs at 3.98 Å, none at 6.88 Å and all at 7.80 Å", "energy_meV_per_magnetic_atom": 0.8}, {"order": "spins opposed in all of the Pu–Pu pairs at 3.98 Å, all at 6.88 Å and all at 7.80 Å", "energy_meV_per_magnetic_atom": 1.4}]}, "structure": {"cell": {"a": 6.881, "b": 3.979, "c": 7.802, "beta": 107.44}, "sites": [["Tl", "1a", 0, 0, 0], ["Tl", "1e", 0.5, 0.5, 0], ["In", "1f", 0, 0.5, 0.5], ["Pu", "1g", 0.5, 0, 0.5], ["S", "2m", 0.2189, 0, 0.6955], ["S", "2n", 0.2567, 0.5, 0.2968]], "relaxed_in": "r²SCAN+rVV10", "starting_structure": "a calculated one from the Alexandria database"}, "ground_state": {"method": "r²SCAN+rVV10", "program": "dft", "energy_above_hull_meV_per_atom": 43}, "notes_on_the_results": {"notes": ["By their coarse meshes of k-points, the list's energies can be several meV off.", "The magnetic order is undecided, since the lowest states are too close to rank with confidence. One of them has a net moment of 5.0 μB per formula unit, and the values are for another. Spins are parallel out to 6.88 Å, and opposed in all of the Pu–Pu pairs at 7.80 Å and in none at 7.95 Å. The spins form alternating (001) layers, 7.4 Å apart.", "This is the lowest state found from eight collinear starts. The list's distances and energies, per Pu, are from rougher runs with fewer k-points, on the structure relaxed from parallel spins. With the full k-points, and relaxed only where that promised a gain, this state lies 0.9 meV per Pu below parallel spins. Relaxing this order promised next to no gain, so its structure is the one to which the parallel start relaxed. The list leaves out further states, from +1.9 up.", "The ground state's bands, in r²SCAN+rVV10, touch or overlap only slightly, and that functional can close a real gap.", "Spin–orbit coupling takes the ground state's density of states at the Fermi level from 0.05 to 0.26 per eV per atom."]}}